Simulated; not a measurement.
{"formula": "Li2GeO3", "space_group": "Cmc2_1", "property": "point defect", "of": {"defect": "interstitial O"}, "method": {"name": "HSE06 supercell at one k-point, with the atoms held where r²SCAN left them after a search in PBEsol, and corrected for its size", "program": "VASP 6.6.1, with our DFT code for the band gap and the permittivities, and pydefect 0.10.1 for the correction"}, "notes": ["Charges from +2 to −2 were calculated, in a supercell of 72 atoms whose images lie 9.6 Å apart. There, at one mean-value k-point, away from Γ, VASP relaxed 16 defect structures with PBEsol, and then, with r²SCAN, the best at each charge that the defect held. A relaxation stops, often at its first step in the second functional, once it is predicted to gain under 4 meV more in the first or 8 meV in the second, and that gain is counted. One that runs out of steps may have up to 50 meV left. The size correction (after Kumagai and Oba) uses a static permittivity of 5.8 to 7.5 by axis.", "Each charge's spin was chosen at a k-point that splits degenerate levels, and in PBEsol unless another came close there, so a higher one may be the true one. Only its likeliest places were calculated, so a lower one may have been missed. Only the nearest neighbours are listed, so longer bonds may be left out.", "The remaining notes are on the crystal's structure and ground state.", "The gap in r²SCAN is typically 20 to 30% too narrow, by our tests."], "caution": "Some of these results are doubtful; see the notes after them.", "values": {"host_band_gap_eV": 5.67, "stable_charges": [2, 1, 0, -2], "further_charges_may_be_stable": true, "transition_levels": [{"charges": "+2/+1", "above_valence_band_eV": 0.51, "below_conduction_band_eV": 5.16}, {"charges": "+1/0", "above_valence_band_eV": 1.19, "below_conduction_band_eV": 4.48}, {"charges": "0/-2", "above_valence_band_eV": 3.47, "below_conduction_band_eV": 2.2}]}, "structure": {"cell": {"a": 9.583, "b": 5.449, "c": 4.852}, "sites": [["Li", "8b", 0.1755, 0.158, 0], ["Ge", "4a", 0, 0.3209, 0.4912], ["O", "4a", 0, 0.3655, 0.8621], ["O", "8b", 0.1532, 0.1813, 0.3974]], "relaxed_in": "r²SCAN", "starting_structure": "a measured one from the Crystallography Open Database"}, "ground_state": {"method": "r²SCAN", "program": "our DFT code", "energy_above_hull_meV_per_atom": 5, "magnetic_order": "none"}, "notes_on_the_results": {"notes": ["VASP then ran HSE06 on five of the defect's structures and on the perfect cell, with the atoms held. Those are the states that were stable in r²SCAN or might become so, and the hybrid hasn't tested any other charge. The valence-band top is the perfect cell's highest level, moved by r²SCAN's step from its k-point to the true top, and the gap of 5.7 eV is HSE06's by our DFT code.", "As the Fermi level rises through the gap, the defect's charge goes from +2 to +1, then 0, then −2. (+2/+1) lies 0.51 eV above the valence-band top and 5.16 eV below the conduction-band bottom. (+1/0) lies 1.19 eV above the valence-band top and 4.48 eV below the conduction-band bottom. (0/−2) lies 3.47 eV above the valence-band top and 2.20 eV below the conduction-band bottom. It takes more than one electron at once, but there the charge −1 lies 0.01 eV higher, so near that a negative U isn't shown.", "Counting from the valence-band top, the study from r²SCAN's energies, in the same gap, has (+2/+1) at 0.36 eV; (+1/0) at 1.19 eV; (0/−1) at 3.24 eV; (−1/−2) at 3.57 eV.", "At a charge of −2, it has 2 Ge at 1.86 Å and 2 Li at 1.90 Å. At a charge of 0, it has 1 O at 1.55 Å and 1 Ge at 1.88 Å, and one O atom has moved 0.7 Å away from it. At a charge of +1, with one unpaired electron and 88% of the atoms' spin on two O, it has 1 O at 1.38 Å, and one Li atom has moved 0.7 Å away from it. At a charge of +2, it has 2 O at 1.45 to 1.53 Å, and one Li atom has moved 1.0 Å away from it.", "At a charge of +2, HSE06 leaves a force of 1.4 eV/Å, net of any in the perfect cell, on an atom, so that state might gain up to some tenths of an eV by relaxing.", "In the study in r²SCAN, the last hole at a charge of +2 is bound hardly more deeply, if at all, than one that traps itself in the perfect crystal, which gains 0.90 eV with its self-interaction avoided. So it may belong or pass to the host, and that charge may not be stable. HSE06 often makes so wide a gap too narrow, by a few tenths of an eV or, in the widest, by over 2 eV, so levels may lie further from one edge or both than is given, and one just inside the true gap may be missed.", "The remaining notes are on the crystal's structure and ground state.", "The crystal lies 5 meV per atom above another structure of this formula, one built by analogy with a form of Li₂SnO₃, in space group C2/c."], "on_the_method": {"known_error": "This sort of defect wasn't checked systematically, but donors' levels deeper than 0.1 eV were 0.3 eV from measured ones on average, and anion vacancies' 0.5 eV."}}, "run_times": {"this_property": ["Our DFT code, r²SCAN single point (12 atoms, 96 k-points): 5 s on 4 vCPUs (Intel Xeon 6975P-C).", "Our DFT code, HSE06 single point with band energies (12 atoms, 48 k-points, bands at 3 k-points): 31 s on 16 vCPUs (AMD EPYC).", "Our DFT code, r²SCAN single point with band energies (12 atoms, 162 k-points, bands at 4 k-points): 13 s on 4 vCPUs (AMD EPYC).", "Our DFT code, r²SCAN DFPT Γ-point phonons, permittivity and Born charges with their ground state (12 atoms, 96 k-points, further k-points of its own for the field's response): 35 s on 4 vCPUs (AMD EPYC 9R45).", "pydefect, finite-size charge corrections, 19 runs: 2 to 6 s each on 4 vCPUs, summing to 58 s.", "Its runs, timed or not, include those on the perfect crystal, and the semilocal search for the defect's structures."]}}